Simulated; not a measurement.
{"material": "ZnO with Be on 33.3% of the cation sites, stress-free", "series": ["ZnO with 16 X on cation sites, in a cell of 48 formula units, stress-free: the element X changes", "ZnO with n Be on cation sites, in a cell of 48 formula units, stress-free: the number n changes"], "method": "Plane-wave PAW DFT in our DFT code, with static nuclei, in a neutral periodic cell of 48 formula units, Zn32Be16O48. Structures were searched with the learned potential PET-MAD, which also proposed the steps, and relaxed on r²SCAN+rVV10's forces at the k-point (¼, ¼, ¼). Values in r²SCAN, PBEsol and LDA are each relaxed again in that functional, on its own lattice, and HSE06's are single points on the r²SCAN+rVV10 structures. Energies, gaps and charges are taken on four k-points that include Γ, after a search for lower electronic states, which also tries spin in the main method, and in the others if the gap is narrow. A gap is between the last filled and the first empty level there, a defect's included. The smooth cutoff is centred at 570 eV, or 510 eV in HSE06. The cell's size and c/a are free, and it keeps its hexagonal shape. The cations are in one fixed quasi-random arrangement. Coordinations are Hoppe's effective ones, with their weighted bond lengths. The dopants' and vacancies' sites aren't searched again in the reversed state, so it can differ in energy. Uniform reversal is a climbing elastic band on which the columns of atoms along c are held in step. The atoms are otherwise free. A barrier is its top over the starting state. That top wasn't tested for a second unstable direction, so a lower way may lie beside it. The polarisation is half the charge that a reversal moves along c, by Berry phases. Those phases, and the images' and the reversed state's energies, are at (¼, ¼, ¼). The steepest slope is the field along c at which the band's own path would run downhill throughout. Nothing is relaxed in a field, so it only estimates the intrinsic coercive field. Real films switch by nuclei and moving walls, at lower fields. The free path holds no atoms, and its barrier depends on the cell's size. It was searched with PET-MAD, on which its way between the saddles rests. The other methods have only the saddle that is highest in the main one.", "known_errors": ["The checks against measurements give mean differences, for r²SCAN+rVV10 unless another method is named. Our marks were set beforehand. A value's is in brackets, and changes between compositions or stresses have to be within 50% of their size, with 80% going the right way.", "The polarisation, against the remanent one of AlScN, AlBN, AlYN, AlGdN, GaScN and ZnMgO films: 7% off on 15 values (mark 10%); the changes are 37% off; 6 of 6 go the right way. This met our marks.", "The steepest slope of a uniform reversal's energy against its polarisation, in stress-free cells, against alloy films' coercive fields: 4.0 times as large on 9 values (mark 50%). This missed our marks. In clamped AlScN it's 6 times. Films switch by nuclei and moving walls.", "That slope's relative changes, against those of coercive fields: the changes are 39% off; 12 of 14 go the right way. This met our marks.", "Barriers have no measured values. Other dopants weren't checked, nor the effects of vacancies.", "VASP's r²SCAN+rVV10 differs by 1% on 6 barriers (of 228 meV per formula unit on average).", "In undoped crystals, on 24 barriers (of 409 meV per formula unit on average), the differences from the RPA are 3% for r²SCAN+rVV10, 4% for r²SCAN, 8% for PBEsol, 4% for LDA and 2% for HSE06.", "The free path is searched twice, the second time harder, and the lower sound one is kept. ", "Our DFT code warns that the Berry phases' mesh is coarse, but 2×2×4 k-points changed 7 polarisations by 0.2% at most.", "Another quasi-random arrangement of the dopants changed 12 uniform barriers by 4% on average, and 19 meV per formula unit at most."], "starting_state": {"r²SCAN+rVV10": {"a_A": 3.05, "c_A": 4.905, "c_over_a": 1.608, "mean_u": 0.3792, "least_and_most_buckling_of_a_column_A": [0.48, 0.81], "volume_per_cation_site_A3": 19.75, "by_element": {"Zn": {"coordination": 4.0, "bond_A": 1.955, "bader_charge_e": 1.29}, "Be": {"coordination": 3.8, "bond_A": 1.676, "bader_charge_e": 1.76}, "O": {"coordination": 3.3, "bond_A": 1.803, "bader_charge_e": -1.45}}}, "gap_eV": {"r²SCAN+rVV10": 2.36, "HSE06": 3.7}}, "uniform_reversal": {"by the layered hexagonal structure": {"motion": "Each buckled layer flattens, and buckles the other way.", "barrier_meV_per_formula_unit": {"r²SCAN+rVV10": 208.6, "r²SCAN": 205.0, "PBEsol": 207.3, "LDA": 222.8, "HSE06": 203.3}, "polarisation_uC_per_cm2": {"r²SCAN+rVV10": 95.7, "r²SCAN": 95.1, "PBEsol": 95.9, "LDA": 98.9}, "steepest_slope_as_a_field_there_and_back_MV_per_cm": {"r²SCAN+rVV10": [27.8, 28.5], "r²SCAN": [27.2, 28.1], "PBEsol": [27.1, 28.1], "LDA": [29.7, 30.4]}, "reversed_state's_energy_meV_per_formula_unit": {"r²SCAN+rVV10": -0.3, "r²SCAN": 0.2, "PBEsol": -0.9, "LDA": -1.0}, "r²SCAN+rVV10": {"anions'_mean_travel_against_the_cations_A": 1.187, "effective_charge_of_an_anion_over_that_travel_e": -1.99, "images": {"charge_switched_uC_per_cm2": [0.0, 1.6, 6.1, 18.0, 39.2, 66.0, 96.9, 125.4, 150.3, 170.2, 183.1, 188.7, 191.5], "energy_meV_per_formula_unit": [0.0, 3.0, 18.1, 56.6, 124.3, 186.9, 208.8, 188.8, 130.8, 64.5, 22.3, 4.8, -0.3], "largest_force_left_eV_per_A": 0.07}}, "top": {"r²SCAN+rVV10": {"a_A": 3.148, "c_A": 4.682, "c_over_a": 1.487, "mean_u": 0.5012, "least_and_most_buckling_of_a_column_A": [-0.01, 0.02], "volume_per_cation_site_A3": 20.1, "by_element": {"Zn": {"coordination": 3.8, "bond_A": 1.965, "bader_charge_e": 1.31}, "Be": {"coordination": 3.0, "bond_A": 1.614, "bader_charge_e": 1.76}, "O": {"coordination": 2.7, "bond_A": 1.756, "bader_charge_e": -1.46}}}, "gap_eV": {"r²SCAN+rVV10": 2.38, "HSE06": 3.63}}}}, "lowest_free_path_found": {"search": "PET-MAD relaxed 10 paths, towards 1 reversed state. The one that was kept, by its r²SCAN+rVV10 top, began as the route by the layered hexagonal structure, taken by single columns. It has 17 high summits in PET-MAD, of which r²SCAN+rVV10 refined 1.", "barrier_meV_per_formula_unit": {"r²SCAN+rVV10": 57.7, "r²SCAN": 52.5, "PBEsol": 51.7, "LDA": 59.7, "HSE06": 45.7}, "r²SCAN+rVV10": {"barrier_eV_per_cell": 2.77, "barrier_over_the_lowest_uniform_one": 0.28, "columns_at_the_top": {"under a fifth of the way": 11, "on their way": 1, "over four fifths of the way": 12}}, "top": {"r²SCAN+rVV10": {"a_A": 3.054, "c_A": 5.002, "c_over_a": 1.638, "mean_u": 0.5064, "least_and_most_buckling_of_a_column_A": [-0.81, 0.72], "volume_per_cation_site_A3": 20.2, "by_element": {"Zn": {"coordination": 3.9, "bond_A": 1.954, "bader_charge_e": 1.29}, "Be": {"coordination": 3.8, "bond_A": 1.671, "bader_charge_e": 1.76}, "O": {"coordination": 3.2, "bond_A": 1.798, "bader_charge_e": -1.45}}}, "gap_eV": {"r²SCAN+rVV10": 2.27, "HSE06": 3.6}}}, "changes": {"from": "ZnO, stress-free", "the barrier to uniform reversal by the layered hexagonal structure, in meV per formula unit": {"r²SCAN+rVV10": 101.0, "r²SCAN": 86.2, "PBEsol": 85.6, "LDA": 98.4, "HSE06": 72.1, "methods_agree_on_the_sign": "yes"}, "the barrier on the lowest free path found, in meV per formula unit": {"r²SCAN+rVV10": -9.2, "r²SCAN": -9.4, "PBEsol": -8.1, "LDA": -7.5, "HSE06": -10.0, "methods_agree_on_the_sign": "yes"}, "the polarisation that reverses by the layered hexagonal structure, in μC/cm²": {"r²SCAN+rVV10": 10.3, "r²SCAN": 10.2, "PBEsol": 10.3, "LDA": 10.6, "methods_agree_on_the_sign": "yes"}}, "r²SCAN+rVV10_structure_at_the_top_by_the_layered_hexagonal_structure": {"cell_A": [[9.445, 0.0, 0.0], [0.0, 10.907, 0.0], [0.0, 0.0, 9.365]], "fractional_positions": {"Zn": "0.9867 0.9874 0.9670; 0.1766 0.2600 0.9710; 0.0004 0.1786 0.2175; 0.0244 0.9880 0.4661; 0.1837 0.2526 0.4706; 0.0137 0.1645 0.7228; 0.1811 0.4256 0.7209; 0.9916 0.6612 0.2148; 0.1700 0.9089 0.1779; 0.0138 0.5100 0.4712; 0.0207 0.6807 0.7151; 0.1908 0.9065 0.7509; 0.3287 0.1680 0.2089; 0.4926 0.4324 0.2236; 0.4751 0.2562 0.4685; 0.3351 0.4910 0.9738; 0.5010 0.7592 0.9688; 0.4952 0.8992 0.2138; 0.4722 0.7397 0.4738; 0.4846 0.9192 0.7210; 0.8330 0.2581 0.9664; 0.6714 0.1753 0.2339; 0.6523 0.0028 0.4700; 0.8394 0.2541 0.4774; 0.6477 0.1811 0.7172; 0.8314 0.4246 0.7160; 0.6723 0.5012 0.9746; 0.8281 0.9083 0.2313; 0.6531 0.4972 0.4688; 0.8354 0.7449 0.4815; 0.6580 0.6589 0.7229; 0.8302 0.9225 0.7053", "Be": "0.1576 0.4277 0.2117; 0.9982 0.5122 0.9587; 0.1540 0.7348 0.9921; 0.1796 0.7451 0.4377; 0.3824 0.0321 0.9703; 0.5152 0.2477 0.9904; 0.3258 0.9835 0.4629; 0.3382 0.1778 0.7411; 0.4874 0.4190 0.7240; 0.3230 0.6562 0.1752; 0.3231 0.5109 0.4640; 0.3394 0.6617 0.7585; 0.6664 0.0019 0.9694; 0.8414 0.4278 0.2215; 0.8263 0.7522 0.9562; 0.6642 0.6583 0.2181", "O": "0.0013 0.0003 0.2226; 0.1704 0.2823 0.2124; 0.0092 0.1663 0.4633; 0.1934 0.4249 0.4839; 0.0156 0.9910 0.7121; 0.1930 0.2459 0.7313; 0.0067 0.1613 0.9788; 0.1402 0.4355 0.9518; 0.0004 0.4824 0.2318; 0.1826 0.7344 0.2081; 0.0247 0.6885 0.4525; 0.1974 0.8936 0.4631; 0.0051 0.5081 0.6981; 0.2050 0.7345 0.7229; 0.9940 0.6642 0.9774; 0.1435 0.8764 0.9671; 0.3377 0.0004 0.1520; 0.4961 0.2578 0.2469; 0.3250 0.1261 0.4672; 0.4656 0.4384 0.4538; 0.3372 0.0334 0.7839; 0.4681 0.2707 0.7084; 0.3687 0.1820 0.9838; 0.5122 0.3928 0.9935; 0.3018 0.5082 0.1945; 0.4999 0.7155 0.2049; 0.3053 0.6509 0.4528; 0.4710 0.9165 0.4687; 0.3609 0.5132 0.7456; 0.4768 0.7439 0.7386; 0.3149 0.6736 0.9827; 0.5179 0.9395 0.9673; 0.6576 0.0017 0.2374; 0.8306 0.2828 0.2101; 0.6598 0.1801 0.4792; 0.8333 0.4268 0.4797; 0.6563 0.0062 0.7041; 0.8361 0.2475 0.7350; 0.6539 0.1576 0.9727; 0.8588 0.4357 0.9596; 0.6904 0.5117 0.2190; 0.8038 0.7349 0.2191; 0.6550 0.6712 0.4905; 0.8348 0.9205 0.4691; 0.6370 0.4790 0.7251; 0.8373 0.7476 0.7215; 0.6842 0.6764 0.9515; 0.8028 0.9066 0.9692"}}, "run_times": ["one route's r²SCAN+rVV10 relaxations and elastic bands in our DFT code, with starts and steps from PET-MAD (96 atoms): 1,891 s on 8 vCPUs (Intel Xeon).", "a search for paths with PET-MAD, and its r²SCAN+rVV10 saddles in our DFT code, 2 runs (96 atoms): 2,666 to 4,457 s each on 16 vCPUs (Intel Xeon).", "r²SCAN+rVV10 single points in our DFT code, with a search for lower electronic states and Bader charges (96 atoms): 694 s on 8 vCPUs (Intel Xeon).", "the phases, bands and saddle relaxed again in r²SCAN, in our DFT code, with steps from PET-MAD (96 atoms): 525 s on 8 vCPUs (Intel Xeon).", "r²SCAN single points in our DFT code, with a search for lower electronic states (96 atoms): 122 s on 8 vCPUs (Intel Xeon).", "the phases, bands and saddle relaxed again in PBEsol, in our DFT code, with steps from PET-MAD (96 atoms): 398 s on 8 vCPUs (Intel Xeon).", "PBEsol single points in our DFT code, with a search for lower electronic states (96 atoms): 48 s on 8 vCPUs (AMD EPYC).", "the phases, bands and saddle relaxed again in LDA, in our DFT code, with steps from PET-MAD (96 atoms): 551 s on 8 vCPUs (Intel Xeon).", "LDA single points in our DFT code, with a search for lower electronic states (96 atoms): 80 s on 8 vCPUs (Intel Xeon).", "HSE06 single points in our DFT code, with a search for lower electronic states (96 atoms): 1,085 s on 16 vCPUs (Intel Xeon 6975P-C).", "r²SCAN+rVV10 single points in our DFT code, with a search for lower electronic states and Berry phases (96 atoms): 205 s on 8 vCPUs (Intel Xeon).", "r²SCAN single points in our DFT code, with a search for lower electronic states and Berry phases (96 atoms): 264 s on 8 vCPUs (Intel Xeon).", "PBEsol single points in our DFT code, with a search for lower electronic states and Berry phases (96 atoms): 196 s on 8 vCPUs (Intel Xeon).", "LDA single points in our DFT code, with a search for lower electronic states and Berry phases (96 atoms): 198 s on 8 vCPUs (Intel Xeon)."]}